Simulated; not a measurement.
{"formula": "LiAgPu2Se4", "space_group": "P2/m", "property": "electric field gradients and quadrupole couplings", "method": {"name": "r²SCAN", "program": "dft", "known_error": "In our tests on 74 crystals, none a known magnet or with a U, 83 quadrupole couplings lay typically 10% from the measured ones, but small ones can be far off, and in four salts with nearly degenerate d orbitals Fe's Mössbauer splittings were mostly 1.6 to 3 times too large."}, "notes": ["The gradients are for atoms at rest. Vzz is the tensor's principal value of largest size. A coupling is the size of eQVzz/h, for the isotope's tabulated quadrupole moment Q (Stone, IAEA, INDC(NDS)-0833, 2021). A site's number counts its element's sites in the structure's order.", "Spin–orbit coupling is left out, which can move the gradients at and beside Pu. In our tests it moved some heavy elements' by next to nothing, and Bi's in Bi₂Se₃ by over half.", "The gradients are those of the magnetic state, whose order, uneven filling of the orbitals or slight distortion can give a site a gradient or an asymmetry that the structure's symmetry forbids. Where it makes a site's atoms differ, the largest is given. An NQR line leaves out the hyperfine field of that order, which would split it.", "The remaining notes are on the crystal's structure and ground state.", "A partly filled 5f shell has several states in r²SCAN, and a calculation can end in one that is up to 0.1 eV per atom above the lowest, with another gap and another ranking of the magnetic orders.", "r²SCAN puts the filled 5f levels of plutonium too high and the empty ones too low, so the real gap may be much wider than r²SCAN's.", "The ground state's two gaps alone don't show whether spin–orbit coupling has inverted the bands.", "r²SCAN can choose the wrong magnetic order, or give one to a crystal that really has none."], "caution": "Some of these results are doubtful; see the notes after them.", "values": {"sites": {"Li": {"Vzz_1e21_V_per_m2": 0.021, "asymmetry": 0.29, "Vzz_axis": "at 68° to its shortest bond (to Se)", "isotope": "7Li", "quadrupole_coupling_size_MHz": 0.021, "highest_NQR_line_MHz": 0.011}, "Ag": {"Vzz_1e21_V_per_m2": 0.95, "asymmetry": 0.24}, "Pu1": {"Vzz_1e21_V_per_m2": null}, "Pu2": {"Vzz_1e21_V_per_m2": null}, "Se1": {"Vzz_1e21_V_per_m2": -3.57, "asymmetry": 0.08}, "Se2": {"Vzz_1e21_V_per_m2": 2.9, "asymmetry": 0.47}}}, "structure": {"cell": {"a": 6.832, "b": 4.239, "c": 7.31, "beta": 111.07}, "sites": [["Li", "1a", 0, 0, 0], ["Ag", "1f", 0, 0.5, 0.5], ["Pu", "1e", 0.5, 0.5, 0], ["Pu", "1g", 0.5, 0, 0.5], ["Se", "2m", 0.2462, 0, 0.7524], ["Se", "2n", 0.2484, 0.5, 0.2459]], "relaxed_in": "r²SCAN", "starting_structure": "a calculated one from the Alexandria database"}, "ground_state": {"method": "r²SCAN", "program": "dft", "energy_above_hull_meV_per_atom": 14, "magnetic_order": "ferromagnetic", "kind_of_order_is_decided_in_this_method": false}, "notes_on_the_results": {"notes": ["In 10²¹ V/m², Vzz comes out as +13.7 (asymmetry 0.41) at Pu1 and +11.8 (asymmetry 0.62) at Pu2. That isn't given as a value, since the f shell may be partly filled, and this calculation can't be relied on for which of its orbitals are filled.", "The remaining notes are on the crystal's structure and ground state.", "The ground state's moments on plutonium are the spins alone, without the orbital moments that spin–orbit coupling brings. The real moments on plutonium, and their order, may be quite different, or they may vanish.", "The magnetic order is undecided, since the states that were compared may fill their orbitals differently."]}, "run_times": {"this_property": ["r²SCAN single point with electric field gradients (8 atoms, 200 k-points, spin-polarised): 2.7 min on 16 vCPUs (Intel Xeon)."]}}